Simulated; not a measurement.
{"formula": "C14H18Cl2N2Pd", "space_group": "P-1", "property": "spin–orbit splittings at the band edges", "method": {"name": "r²SCAN with spin–orbit coupling", "program": "dft", "known_error": "In our tests on 11 semiconductors with no atom heavier than tellurium, r²SCAN's split-off energies were typically 5% under the measured ones (in Carrier and Wei, arXiv:cond-mat/0403409), while its gaps are usually too narrow, and its spin splittings have had only one test against measurement (Sakano et al., arXiv:1205.3005)."}, "notes": ["The bands, and so the gap, were made self-consistent with spin–orbit coupling, with no atom moved.", "The crystal has an inversion, which with time reversal keeps every level twofold, so no band's spins are split.", "Coordinates of k are in the reciprocal axes of the conventional cell.", "The remaining notes are on the crystal's structure and ground state.", "In a crystal of molecules, the gap in r²SCAN+rVV10 was typically 35 to 45% narrower than by G₀W₀ in our tests."], "values": {"r²SCAN_gap_without_the_coupling_eV": 2.76, "r²SCAN_gap_with_the_coupling_eV": 2.72, "valence_top_at": "zone-boundary point k = (−0.5, 0.5, 0.5)", "conduction_bottom_at": "near k = (0.33, 0.21, −0.5)", "valence_spin_splitting_meV": 0, "valence_spin_splitting_coefficient_α_eV_Å": 0, "conduction_spin_splitting_meV": 0, "conduction_spin_splitting_coefficient_α_eV_Å": 0}, "structure": {"cell": {"a": 7.21, "b": 7.012, "c": 8.383, "alpha": 98.19, "beta": 114.31, "gamma": 104.06}, "sites": [["N", "2i", 0.1715, 0.1453, 0.8868], ["H", "2i", 0.1185, 0.3165, 0.5234], ["H", "2i", 0.204, 0.6314, 0.5042], ["H", "2i", 0.2021, 0.7868, 0.2521], ["H", "2i", 0.2352, 1.0243, 0.3792], ["H", "2i", 0.2335, 0.8682, 0.6348], ["H", "2i", 0.3093, 0.6803, 0.0229], ["H", "2i", 0.4406, 0.842, 0.5816], ["H", "2i", 0.4528, 0.1512, 0.0988], ["H", "2i", 0.4826, 0.5951, 0.3195], ["Pd", "1a", 0, 0, 0], ["C", "2i", 0.0743, 0.1923, 0.7291], ["C", "2i", 0.1657, 0.8593, 0.3552], ["C", "2i", 0.1978, 0.2843, 0.6523], ["C", "2i", 0.2659, 0.7967, 0.5291], ["C", "2i", 0.3865, 0.1906, 0.9714], ["C", "2i", 0.42, 0.3302, 0.7384], ["C", "2i", 0.4828, 0.7166, 0.0981], ["Cl", "2i", 0.0757, 0.312, 0.1919]], "relaxed_in": "r²SCAN+rVV10", "starting_structure": "a measured one from the Crystallography Open Database"}, "ground_state": {"method": "r²SCAN+rVV10", "program": "dft", "energy_above_hull_meV_per_atom": 161, "magnetic_order": "none"}, "notes_on_the_results": {"notes": ["Without the coupling, neither edge is a threefold level that lies clear of the other bands, so no split-off energy is given.", "The remaining notes are on the crystal's structure and ground state.", "Its volume ends 7% smaller and its cell's b ends 7% shorter than in the measured structure from which it began. The calculation leaves out thermal and zero-point expansion."]}, "run_times": {"this_property": ["r²SCAN single point, 2 runs (37 atoms): 12 s (36 k-points) and 18 s (120 k-points) on 16 vCPUs (Intel Xeon).", "r²SCAN single point with band energies, 2 runs (37 atoms, 36 k-points): 9 s (bands at 68 k-points) and 30 s (bands at 106 k-points) on 16 vCPUs.", "r²SCAN+SOC single point with band energies (37 atoms, 36 k-points, with a search for the band edges over many further k-points): 17 s on 16 vCPUs (AMD EPYC).", "Together these used 23 vCPU-minutes."]}}